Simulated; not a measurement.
{"formula": "Y3Ir2Al3", "space_group": "Pnma", "property": "electric field gradients and quadrupole couplings", "method": {"name": "r²SCAN", "program": "dft", "known_error": "These runs use's own PAW data, which differ from the ground state's."}, "notes": ["The gradients are for atoms at rest. Vzz is the tensor's principal value of largest size. A coupling is the size of eQVzz/h, for the isotope's tabulated quadrupole moment Q (Stone, IAEA, INDC(NDS)-0833, 2021). A site's number counts its element's sites in the structure's order.", "Spin–orbit coupling is left out, which can move the gradients at and beside Ir. In our tests it moved some heavy elements' by next to nothing, and Bi's in Bi₂Se₃ by over half."], "caution": "Some of these results are doubtful; see the notes after them.", "values": {"sites": {"Y1": {"Vzz_1e21_V_per_m2": 8.02, "asymmetry": 0.29}, "Y2": {"Vzz_1e21_V_per_m2": -7.44, "asymmetry": 0.68}, "Ir": {"Vzz_1e21_V_per_m2": -13.3, "asymmetry": 0.88, "Vzz_axis": "at 39° to its shortest bond (to Al)", "isotope": "191Ir", "quadrupole_coupling_size_MHz": 262, "highest_NQR_line_MHz": 147}, "Al1": {"Vzz_1e21_V_per_m2": 2.13, "asymmetry": 0.5, "isotope": "27Al", "quadrupole_coupling_size_MHz": 7.56, "highest_NQR_line_MHz": 2.17}, "Al2": {"Vzz_1e21_V_per_m2": 3.52, "asymmetry": 0.47, "isotope": "27Al", "quadrupole_coupling_size_MHz": 12.5, "highest_NQR_line_MHz": 3.6}}}, "structure": {"cell": {"a": 7.679, "b": 15.053, "c": 5.832}, "sites": [["Y", "4c", 0.1664, 0.25, 0.1327], ["Y", "8d", 0.0323, 0.1085, 0.6085], ["Ir", "8d", 0.1355, 0.6052, 0.8724], ["Al", "4c", 0.3249, 0.25, 0.6141], ["Al", "8d", 0.1592, 0.036, 0.0987]], "relaxed_in": "r²SCAN", "starting_structure": "a calculated one from the Alexandria database"}, "ground_state": {"method": "r²SCAN", "program": "dft", "energy_above_hull_meV_per_atom": 66, "magnetic_order": "none"}, "notes_on_the_results": {"notes": ["By Löwdin's projections in the DFT code, Ir's d orbitals hold 8.17 electrons, and dxy + dx²−y² − (dxz + dyz)/2 − dz² is +0.05, with z along the axis of Vzz. These counts move charge from anions to cations, so they compare only between sites with like neighbours, and to about 0.03 electron. A positive imbalance makes Vzz more positive, but uneven p orbitals, which aren't counted, often outweigh it.", "The gradient at Ir is less sure than the known error says.", "At Y1, Y2, Al1 and Al2, a coarser mesh of k-points may change the gradient by up to a quarter, or by 0.04 × 10²¹ V/m² where it is small.", "Where the asymmetry is near 1, Vzz's sign and axis say little."]}, "run_times": {"this_property": ["r²SCAN single point with electric field gradients (32 atoms, 168 k-points): 3.2 min on 4 vCPUs (Intel Xeon).", "r²SCAN single point with electric field gradients on a coarser k-mesh as a check (32 atoms, 80 k-points): 95 s on 4 vCPUs (Intel Xeon).", "r²SCAN single point (32 atoms, 140 k-points): 56 s on 16 vCPUs (Intel Xeon).", "Together these used 34 vCPU-minutes."]}}